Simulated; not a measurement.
{"formula": "Yb3Co2H12", "space_group": "P-3m1", "property": "electric field gradients and quadrupole couplings", "method": {"name": "r²SCAN", "program": "dft", "known_error": "In our tests on 74 crystals, none a known magnet or with a U, 83 quadrupole couplings lay typically 10% from the measured ones, but small ones can be far off, and in four salts with nearly degenerate d orbitals Fe's Mössbauer splittings were mostly 1.6 to 3 times too large."}, "notes": ["The gradients are for atoms at rest. Vzz is the tensor's principal value of largest size. A coupling is the size of eQVzz/h, for the isotope's tabulated quadrupole moment Q (Stone, IAEA, INDC(NDS)-0833, 2021). A site's number counts its element's sites in the structure's order.", "Spin–orbit coupling is left out, which can move the gradients at and beside Yb. In our tests it moved some heavy elements' by next to nothing, and Bi's in Bi₂Se₃ by over half.", "The gradients are those of the magnetic state, whose order, uneven filling of the orbitals or slight distortion can give a site a gradient or an asymmetry that the structure's symmetry forbids. Where it makes a site's atoms differ, the largest is given. An NQR line leaves out the hyperfine field of that order, which would split it.", "Our tests had no ²H.", "The remaining notes are on the crystal's structure and ground state.", "r²SCAN binds trivalent Yb too weakly, by about 0.6 eV for each Yb atom beyond its usual error, and divalent YbCl₂ by 0.4, in our tests against measurement."], "caution": "Some of these results are doubtful; see the notes after them.", "structure": {"cell": {"a": 4.661, "c": 7.828}, "sites": [["Yb", "1a", 0, 0, 0], ["Yb", "2d", "1/3", "2/3", 0.3622], ["Co", "2d", "1/3", "2/3", 0.7477], ["H", "6i", 0.1774, 0.8226, 0.6324], ["H", "6i", 0.4877, 0.5123, 0.8639]], "relaxed_in": "r²SCAN", "starting_structure": "a guess, made by putting other elements into another crystal's structure, and relaxing or resizing it with learned potentials"}, "values": {"sites": {"Yb1": {"Vzz_1e21_V_per_m2": null}, "Yb2": {"Vzz_1e21_V_per_m2": null}, "Co": {"Vzz_1e21_V_per_m2": 0.71, "asymmetry": 0.0, "Vzz_axis": "along c", "isotope": "59Co", "quadrupole_coupling_size_MHz": 7.22, "highest_NQR_line_MHz": 1.55}, "H1": {"Vzz_1e21_V_per_m2": 0.78, "asymmetry": 0.49, "isotope": "2H", "quadrupole_coupling_size_MHz": 0.054, "highest_NQR_line_MHz": 0.047}, "H2": {"Vzz_1e21_V_per_m2": 0.89, "asymmetry": 0.11, "isotope": "2H", "quadrupole_coupling_size_MHz": 0.062, "highest_NQR_line_MHz": 0.048}}}, "ground_state": {"method": "r²SCAN", "program": "dft", "energy_above_hull_meV_per_atom": 0, "magnetic_order": "ferrimagnetic", "kind_of_order_is_decided_in_this_method": false}, "notes_on_the_results": {"notes": ["In 10²¹ V/m², Vzz comes out as +4.07 (asymmetry 0.00) at Yb1 and +5.96 (asymmetry 0.00) at Yb2. That isn't given as a value, since the f shell may be partly filled, and this calculation can't be relied on for which of its orbitals are filled.", "By Löwdin's projections, Co's d orbitals hold 7.90 electrons, and dxy + dx²−y² − (dxz + dyz)/2 − dz² is +0.01, with z along the axis of Vzz. These counts move charge from anions to cations, so they compare only between sites with like neighbours, and to about 0.03 electron. A positive imbalance makes Vzz more positive, but uneven p orbitals, which aren't counted, often outweigh it.", "At H1 and H2, a coarser mesh of k-points may change the gradient by up to a quarter, or by 0.04 × 10²¹ V/m² where it is small.", "The remaining notes are on the crystal's structure and ground state.", "The magnetic order is undecided, since the lowest states are too close to rank with confidence. DFT often gives a metal weak moments that the real one lacks, so this one's may not be real.", "r²SCAN puts ytterbium's filled 4f states too high, which often closes a gap, and then makes its magnetic order unreliable. In that functional the crystal's electrons nearly fill whole bands, so the real one may well be a semiconductor.", "Spin–orbit coupling takes the ground state's density of states at the Fermi level from 0.52 to 1.38 per eV per atom. So large a change may come from a sharp peak, and is then unreliable.", "Its moment on Yb probably comes from its 4f states lying too high, since divalent Yb has none."]}, "run_times": {"this_property": ["r²SCAN single point with electric field gradients, 2 runs (17 atoms, spin-polarised): 91 s (756 k-points) and 2.8 min (1,536 k-points) on 16 vCPUs (Intel Xeon).", "r²SCAN single point (17 atoms, 756 k-points, spin-polarised): 83 s on 16 vCPUs (Intel Xeon).", "Together these used 91 vCPU-minutes."]}}